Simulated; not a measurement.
{"formula": "Rb2ThF6", "space_group": "P-62m", "property": "band gap under pressure", "method": {"name": "r²SCAN, from cells of slightly less and more volume with the shape and atoms relaxed, at 0 K", "program": "dft", "known_error": "In our tests of r²SCAN on nine mostly stiff crystals without moments, the gap's dE/d ln V was on average 1.0 eV from the measured one and its dE/dP 7 meV per GPa, though a soft crystal's error per GPa can be many times that."}, "notes": ["The slopes leave out spin–orbit coupling, which can change them.", "The remaining notes are on the crystal's structure and ground state.", "The gap of a halide in r²SCAN is typically 25 to 35% too narrow, by our tests."], "values": {"gap_slope_with_pressure_meV_per_GPa": 61.4, "gap_slope_with_log_volume_eV": -2.86, "least_direct_gap_slope_with_log_volume_eV": -2.52, "hydrostatic_bulk_modulus_GPa": 46.7}, "structure": {"cell": {"a": 6.854, "c": 3.837}, "sites": [["Rb", "2c", "1/3", "2/3", 0], ["Th", "1b", 0, 0, 0.5], ["F", "3f", 0.2201, 0, 0], ["F", "3g", 0.6657, 0, 0.5]], "relaxed_in": "r²SCAN", "starting_structure": "a measured one from the Crystallography Open Database"}, "ground_state": {"method": "r²SCAN", "program": "dft", "energy_above_hull_meV_per_atom": 0, "band_gap_eV": 7.12, "band_gap_with_spin_orbit_eV": 7.08, "magnetic_order": "none"}, "notes_on_the_results": {"notes": ["With 2% less and more volume (steps of 0.02 in ln V), and the shape and atoms relaxed, the pressure changes by +0.98 and −0.88 GPa, which is a bulk modulus of 46.7 GPa. Each 1% of volume changes a by 0.39% and c by 0.23%.", "The r²SCAN gap changes by +56 meV when squeezed and by −58 meV when stretched, so dE/d ln V is −2.86 eV and dE/dP is 61.4 meV per GPa.", "The least direct gap changes by +49 meV when squeezed and by −52 meV when stretched, so its dE/d ln V is −2.52 eV and its dE/dP is 54.1 meV per GPa."]}, "run_times": {"this_property": ["r²SCAN relaxation in a fixed cell, 5 runs (9 atoms, 360 k-points): from 18 s (2 steps) to 32 s (3 steps) on 4 vCPUs (AMD EPYC), summing to 2.0 min.", "r²SCAN single point with band energies, 3 runs (9 atoms, 96 k-points, bands at 47 k-points): 12 to 16 s each on 4 vCPUs (AMD EPYC), summing to 40 s.", "Together these used 11 vCPU-minutes."]}}